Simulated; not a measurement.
{"formula": "CaIrPt", "space_group": "Imma", "property": "electric field gradients and quadrupole couplings", "method": {"name": "r²SCAN", "program": "dft", "known_error": "These runs use the DFT code's usual PAW data, as the ground state did."}, "notes": ["The gradients are for atoms at rest. Vzz is the tensor's principal value of largest size. A coupling is the size of eQVzz/h, for the isotope's tabulated quadrupole moment Q (Stone, IAEA, INDC(NDS)-0833, 2021).", "Spin–orbit coupling is left out, which can move the gradients at and beside Ir and Pt. In our tests it moved some heavy elements' by next to nothing, and Bi's in Bi₂Se₃ by over half.", "We haven't compared a gradient at Pt with measurement, so the known error doesn't cover it.", "The gradients are those of the magnetic state, whose order, uneven filling of the orbitals or slight distortion can give a site a gradient or an asymmetry that the structure's symmetry forbids. Where it makes a site's atoms differ, the largest is given. An NQR line leaves out the hyperfine field of that order, which would split it."], "caution": "Some of these results are doubtful; see the notes after them.", "structure": {"cell": {"a": 5.264, "b": 5.384, "c": 7.692}, "sites": [["Ca", "4e", 0, 0.25, 0.6221], ["Ir", "4c", 0.25, 0.25, 0.25], ["Pt", "4a", 0, 0, 0]], "relaxed_in": "r²SCAN", "starting_structure": "a calculated one from the Alexandria database"}, "values": {"sites": {"Ca": {"Vzz_1e21_V_per_m2": -0.53, "asymmetry": 0.15, "isotope": "43Ca", "quadrupole_coupling_size_MHz": 0.525, "highest_NQR_line_MHz": 0.112}, "Ir": {"Vzz_1e21_V_per_m2": -17.8, "asymmetry": 0.01, "Vzz_axis": "at 45° to its shortest bond (to Ir)", "isotope": "191Ir", "quadrupole_coupling_size_MHz": 351, "highest_NQR_line_MHz": 176}, "Pt": {"Vzz_1e21_V_per_m2": -26.2, "asymmetry": 0.13}}}, "ground_state": {"method": "r²SCAN", "program": "dft", "energy_above_hull_meV_per_atom": 10, "magnetic_order": "ferromagnetic", "kind_of_order_is_decided_in_this_method": false}, "notes_on_the_results": {"notes": ["Among the atoms of Ir, Vzz lies along 2 different directions.", "By Löwdin's projections in the DFT code, Ir's d orbitals hold 8.07 electrons, and dxy + dx²−y² − (dxz + dyz)/2 − dz² is +0.31, with z along the axis of Vzz. These counts move charge from anions to cations, so they compare only between sites with like neighbours, and to about 0.03 electron. A positive imbalance makes Vzz more positive, but uneven p orbitals, which aren't counted, often outweigh it.", "The gradient at Pt is what is left of large parts that cancel.", "The gradient at Ir is less sure than the known error says.", "At Ca and Pt, a coarser mesh of k-points may change the gradient by up to a quarter, or by 0.04 × 10²¹ V/m² where it is small.", "The remaining notes are on the crystal's structure and ground state.", "The magnetic order is undecided, since the lowest states are too close to rank with confidence. DFT often gives a metal weak moments that the real one lacks, so this one's may not be real.", "The moments vanish in a run with spin–orbit coupling, so the magnetic order that is given may exist only without it."]}, "run_times": {"this_property": ["r²SCAN single point with electric field gradients (6 atoms, 3,888 k-points, spin-polarised): 50 s on 16 vCPUs (Intel Xeon).", "r²SCAN single point with electric field gradients on a coarser k-mesh as a check (6 atoms, 12×12×12 k-mesh, spin-polarised): 80 s on 4 vCPUs (Intel Xeon).", "r²SCAN single point (6 atoms, 10×10×10 k-mesh, spin-polarised): 30 s on 16 vCPUs (AMD EPYC).", "Together these used 27 vCPU-minutes."]}}